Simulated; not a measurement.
{"formula": "SrMn2S4", "space_group": "Fdd2", "property": "relaxed structure and formation energy", "method": {"name": "r²SCAN", "program": "dft", "known_error": "On compounds other than oxides and halides in our tests, it missed measured formation enthalpies by 0.06 eV per atom and volumes by 1.6% on average. Its competing phases and elements may have used one too. Put on one zero, their energies agreed within 0.13 meV per atom in nine of ten, but about one magnetic run in fifty ended in another state."}, "notes": ["A learned potential took the relaxation's first steps, and DFT finished it. No distortion of lower symmetry was looked for, except any that an order of spins or orbitals brings, so the crystal may be unstable against one.", "The hull is built from a list of measured and predicted phases of these elements, in the same method. Most of those were relaxed by a learned potential and then loosely by DFT, which in a few left the potential's cell as it was.", "In our tests the cohesive energies of 22 transition metals missed by 0.4 eV per atom on average, and a compound carries its elements' errors in proportion.", "A label such as S1 counts that element's sites, in the structure's order.", "Our list of phases has no other structure of this formula, so none was compared.", "r²SCAN can choose the wrong magnetic order, or give one to a crystal that really has none."], "caution": "Some of these results are doubtful; see the notes after them.", "values": {"formation_energy_eV_per_atom": -1.319, "energy_above_hull_meV_per_atom": 40, "cohesive_energy_eV_per_atom": 4.19, "band_gap_eV": 0.58, "gap_is_direct": false, "least_direct_gap_eV": 0.85, "density_g_per_cm3": 3.51, "volume_Å3_per_atom": 22.04, "magnetic_order": "antiferromagnetic", "kind_of_order_is_decided_in_this_method": true, "net_moment_μB_per_formula_unit": 0.0, "dimensions_of_bonding": 3, "is_polar": true, "nearest_neighbours_Å": {"Mn–S": 2.31, "Sr–S": 2.87}, "neighbours": {"Sr": "8 S (6 at 2.87 to 3.03 and 2 at 3.46 Å)", "Mn": "5 S at 2.31 to 2.56 Å", "S1": "2 Mn at 2.31 and 2.32 Å (98° apart) and 2 Sr at 2.87 and 3.03 Å", "S2": "3 Mn (1 at 2.35, 1 at 2.44 and 1 at 2.56 Å) and 2 Sr at 3.00 and 3.46 Å"}, "shortest_distances_of_other_pairs_Å": {"Mn–Mn": 3.5, "Sr–Mn": 3.69}, "lowest_mixture_of_other_formulas": [{"formula": "MnS2", "space_group": "P-3m1", "share_of_atoms": 0.429, "formation_energy_eV_per_atom": -0.782, "structure_is_by_analogy": true}, {"formula": "MnS", "space_group": "F-43m", "share_of_atoms": 0.286, "formation_energy_eV_per_atom": -1.12, "structure_is_from": "the Materials Project"}, {"formula": "SrS", "space_group": "Fm-3m", "share_of_atoms": 0.286, "formation_energy_eV_per_atom": -2.464, "structure_is_from": "the Materials Project"}], "energy_above_that_mixture_meV_per_atom": 40}, "structure": {"cell": {"a": 11.177, "b": 14.021, "c": 7.877}, "sites": [["Sr", "8a", 0, 0, 0], ["Mn", "16b", 0.0977, 0.0984, 0.5883], ["S", "16b", 0.0503, 0.1249, 0.305], ["S", "16b", 0.111, 0.4172, 0.1168]], "relaxed_in": "r²SCAN", "before_relaxation": {"source": "a calculated one from the Alexandria database", "space_group": "Fdd2", "cell": {"a": 11.223, "b": 14.164, "c": 7.887}, "sites": [["Sr", "8a", 0, 0, 0], ["Mn", "16b", 0.0988, 0.0978, 0.5873], ["S", "16b", 0.0511, 0.1245, 0.3038], ["S", "16b", 0.1106, 0.4167, 0.1148]]}}, "notes_on_the_results": {"notes": ["Through its 8 S, Sr shares faces with 2 Mn, edges with 4 Sr and 2 Mn, and corners with 10 Mn. Through its 5 S, Mn shares a face with 1 Sr, edges with 1 Sr and 3 Mn, and corners with 5 Sr and 2 Mn (Mn–S–Mn 109°).", "The formation energy is relative to fcc Sr (ferromagnetic in r²SCAN, unlike the real metal; the moments lower that metal by about 8 meV per Sr atom), antiferromagnetic δ-Mn (lower in r²SCAN than its usual form) and orthorhombic S₈.", "The MnS in the mixture lies 45 meV per atom below its usual form, which is in space group Fm-3m (COD 9008675).", "The band gap is indirect, from Γ to the zone-boundary point k = (1, 0, 0). The least direct gap lies at the zone-boundary point k = (1, 0, 0). Here k is in the reciprocal axes of the conventional cell.", "Without a U, the gap in r²SCAN of a compound with moments on an open d shell can be several times too narrow."]}, "run_times": {"relaxation_and_ground_state": ["The learned potential PET-OMat, first guess at the structure, which DFT may not use (14 atoms): 10 s on 4 vCPUs (AMD EPYC).", "r²SCAN single point, 4 runs (14 atoms, spin-polarised): from 22 s (32 k-points) to 32 s (96 k-points, light settings) on 4 vCPUs (AMD EPYC), summing to 1.8 min.", "r²SCAN single point, 12 runs (spin-polarised): from 12 s (14 atoms, 75 k-points, light settings) to 26 s (28 atoms, 48 k-points, light settings) on 16 vCPUs, summing to 3.6 min.", "r²SCAN relaxation, 2 runs (14 atoms, 75 k-points, spin-polarised): 24 s (6 steps) and 31 s (5 steps) on 16 vCPUs (AMD EPYC).", "r²SCAN single point with band energies, 2 runs (14 atoms, 144 k-points, spin-polarised): 23 s (bands at 10 k-points) and 38 s (bands at 114 k-points) on 16 vCPUs (AMD EPYC).", "Together these used 97 vCPU-minutes."]}}